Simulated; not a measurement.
{"step": "Ti(CH3CH(CH2)CH3)CpCl2* → TiCpCl2* + CH3CH(CH2)CH3*", "abbreviations": {"CH3CH(CH2)CH3": "isobutyl, C4H9", "Cp": "cyclopentadienyl, C5H5"}, "face": "γ-TiAl(110)", "about": "Part of a network of reactions for the thermal atomic layer deposition of TiAl on itself. The slab was cut from the crystal at rev-vdW-DF2's lattice (a = 2.808, c = 4.064 Å), and is 8.4 Å thick, with its lowest 57% of atoms held and Al outermost. Its indices are those of the usual four-atom cell, whose a is √2 times that one. In rev-vdW-DF2 it had the lowest surface energy, by only 1 to 3%, of 8 endings of 5 low-index faces that aren't polar, each in its smallest cell, at chemical potentials midway between those of the film's equilibria with its two neighbouring solids. In rev-vdW-DF2's tests of this slab with Cl, CO and an adatom, a finer k-mesh than the energies' moved an energy of adsorption by up to 0.02 eV (1.3%), a wider cell (where the site was the same) by 0.02 eV (1.4%), and more held layers by 0.09 eV (6.0%), where the percentages are of those energies' mean size. The film is taken to be this form of the crystal, though it may grow in another, or be amorphous. The clean slab has no moment in rev-vdW-DF2, but r²SCAN+rVV10 has a magnetic state that is 5 meV an atom lower, which isn't used.", "method": "Plane-wave PAW DFT in our DFT code. rev-vdW-DF2 made the structures and vibrations, from starts that learned potentials proposed, and r²SCAN+rVV10, optB88-vdW and RPBE are single points on those structures. optB88-vdW is close kin to rev-vdW-DF2, so their agreement shows little, and RPBE has no dispersion, so it binds large fragments too weakly. A star marks what is adsorbed. Each fragment is alone in its cell on a clean face, where a film that grows is crowded and rough. Energies are electronic, with no zero-point energy unless they say so. The slab is Al64Ti48, with its lowest 64 atoms held, in a cell of 1.83 nm² by 27.5 Å, with a dipole correction. Its k-mesh is 2×2 shifted for structures and 2×2 shifted for energies, which are extrapolated from a Gaussian smearing of 0.2 eV. Each energy had a search for lower electronic states. rev-vdW-DF2's also tested for a magnet, and the other methods have spin only where it found one. Wavenumbers are with the slab held still, so by the reduced mass the stretch of a bond to one of its atoms is too low, by up to about half where that atom is much the lighter. Reactants and products are each at their lowest found, and apart, from runs that aren't among those timed here. Atoms count as bonded within 1.22 times the sum of their covalent radii plus 0.1 Å, and hollows of different stacking aren't told apart.", "search": "The learned potential PET-MAD began 18 scans and 40 guesses with the bonds half made, and refined the lowest, which it also tried at 24 other places. Another learned potential climbed from 32 copies of the lowest tops. A second search began from a low pose of Ti(CH3CH(CH2)CH3)CpCl2* that DFT had relaxed. DFT tried 6 of the lowest paths, and a lower one may exist. Moves between sites and conformers are taken to be faster than the step. One calculator jumped between all these structures, which is the likely cause of any warning on its trajectory's energy.", "known_errors": ["Against 15 barriers of small molecules on Ru, Rh, Ir and NiAl, derived from measurements (three are those of functionals that match molecular beams, one of them RPBE), the mean absolute error was 0.41 eV (46% of the mean size) in rev-vdW-DF2, 0.50 (55%) in r²SCAN+rVV10, 0.35 (39%) in optB88-vdW and 0.16 (18%) in RPBE. On average rev-vdW-DF2 put the 7 from the gas 0.56 eV (77%) too low, the 5 splittings on the surface 0.29 eV (31%) too low and the 3 recombinations 0.28 eV (22%) too high. In rev-vdW-DF2, 29 differences between them of over 0.2 eV (0.87 on average) were 58% off, and 86% had the right sign. So rev-vdW-DF2 missed our pass mark (0.2 eV and 25%, with differences under 50% off and 85% right in sign). RPBE met it. Trends between faces are barely tested. No measured case had a halogen, a precursor or a large ligand, or was on Mo or a silicide.", "In all 26 whole reactions that were checked against tabulated enthalpies (of metal halides, carbonyls and RuO₄), all four methods put the way from the gaseous precursor to the film too far uphill, by a mean 1.6 to 1.9 eV a molecule (47% to 57% of the mean size). Their spread doesn't show this error, and how it's shared among the steps is unknown.", "A random 162 steps were searched again on PET-MAD alone, about three times as hard and from another seed. In rev-vdW-DF2 its top was over 0.1 eV lower (about 14% of a typical barrier) in 24, and that much higher in 11. Only 10 of the lower ones were converged saddles that lead to the products, and those were at most 0.5 eV lower.", "As a test of the program alone, VASP made r²SCAN+rVV10 single points on the same structures for 1099 steps of smaller fragments without spin. Its barriers differed from our DFT code's by a mean 0.004 eV (0.6% of their mean size), and by at most 0.03."], "outcome": "The top is a saddle that was converged on DFT's forces, with a negative curvature along its mode. DFT relaxations from its two sides gave the structures before and after it. Those could stop at 0.05 eV/Å, so either may be a shelf and no true minimum.", "reaction_energy_eV": {"rev-vdW-DF2": -0.64, "r²SCAN+rVV10": -0.61, "optB88-vdW": -0.64, "RPBE": -1.11, "range": "0.50 eV, 67% of their mean size (0.03 eV without RPBE)", "signs": "agree"}, "in_rev-vdW-DF2": {"apart": {"Ti(CH3CH(CH2)CH3)CpCl2*": "Ti to 4 Al and 1 Ti; C to 1 Al (×2); Cl to 1 Al (×2)", "TiCpCl2*": "Ti to 4 Al and 1 Ti; Cl to 1 Al (×2)", "CH3CH(CH2)CH3*": "C to 1 Al"}, "along_the_path": {"before": {"eV_against_the_top_on_the_structures_mesh": -0.81, "parting_Ti1–C2_Å": 2.4, "bonded": "Ti to 4 Al and 1 Ti; C to 1 Al (×3); Cl to 1 Al (×2)"}, "top": {"eV_against_the_top_on_the_structures_mesh": 0.0, "parting_Ti1–C2_Å": 4.13, "bonded": "Ti to 2 Al and 2 Ti; C to 1 Al (×2); Cl to 1 Al (×2)"}, "after": {"eV_against_the_top_on_the_structures_mesh": -0.63, "parting_Ti1–C2_Å": 4.81, "bonded": "Ti to 4 Al and 1 Ti; C to 1 Al (×2); Cl to 1 Al (×2)"}}, "at_the_top": {"bonds_to_the_slab_Å": {"Ti1–Al(s)": [2.67, 2.79], "Ti1–Ti(s)": [3.02, 3.23], "C2–Al(s)": [2.03], "C19–Al(s)": [2.27], "Cl25–Al(s)": [2.42], "Cl26–Al(s)": [2.7]}, "own_bonds_Å": {"C2–C5": 1.54, "C5–C7": 1.53, "C5–C11": 1.53, "Ti1–C15": 2.31, "C15–C17": 1.42, "C17–C19": 1.43, "C19–C21": 1.44, "C15–C23": 1.44, "C21–C23": 1.39, "Ti1–Cl25": 2.38, "Ti1–Cl26": 2.4}, "bader_charge_e": -1.59, "bader_charges_e": {"Ti1": 1.25, "C2": -0.64, "C5": 0.08, "C7": 0.03, "C11": 0.01, "C15": -0.25, "C17": -0.13, "C19": -0.38, "C21": -0.06, "C23": -0.06, "Cl25": -0.74, "Cl26": -0.71}, "work_function_eV": {"clean": 4.27, "with_it": 4.41}, "d_band_centre_of_the_bonded_atoms_when_clean_eV": 1.13, "largest_move_of_a_slab_atom_Å": 0.37, "structure_Å": "Ti1 0.00 0.00 1.57; C2 1.40 -3.80 2.37; H3 1.20 -2.80 2.79; H4 2.48 -3.98 2.56; C5 0.57 -4.86 3.12; H6 -0.41 -4.99 2.61; C7 0.28 -4.42 4.57; H8 -0.32 -5.18 5.10; H9 1.22 -4.28 5.12; H10 -0.27 -3.47 4.59; C11 1.27 -6.22 3.13; H12 0.66 -7.00 3.61; H13 1.51 -6.55 2.10; H14 2.23 -6.15 3.69; C15 -0.65 1.38 3.30; H16 -0.14 0.62 3.90; C17 -0.01 2.55 2.80; H18 1.05 2.76 2.80; C19 -1.04 3.49 2.45; H20 -0.87 4.56 2.31; C21 -2.30 2.88 2.79; H22 -3.28 3.34 2.66; C23 -2.07 1.61 3.28; H24 -2.82 0.89 3.59; Cl25 -1.36 -1.74 2.47; Cl26 2.20 -0.14 2.52; Ti(s) -1.04 0.55 -1.21; Ti(s) 1.09 -1.12 -1.26; Al(s) -1.24 -2.00 0.07; Al(s) 1.36 1.52 -0.15; Al(s) 1.16 -3.57 0.37; Al(s) -0.95 3.01 0.23; Al(s) 3.42 -0.29 0.11"}}, "notes": ["Whatever has over nine atoms other than H is in a wider cell than the rest. Each energy is taken against its own cell's clean slab."], "doubts": ["Some of these results are doubtful; see the notes after them."], "notes_on_the_results": {"doubts": ["TiCpCl2* has a moment, but r²SCAN+rVV10 would make the whole slab a magnet. So that method ran without spin, and its energy includes rev-vdW-DF2's change with spin, of -0.02 eV.", "TiCpCl2* has a moment in RPBE that differs from rev-vdW-DF2's by over 2 μB, so that energy may include the slab's own magnetism."]}, "run_times": ["a search for a fragment's poses with the learned potential PET-MAD (138 atoms): 1,349 s on 16 vCPUs (AMD EPYC).", "a search for a step's saddles with the learned potential PET-MAD, 2 runs (138 atoms): 3,313 to 3,499 s each on 16 vCPUs (AMD EPYC).", "rev-vdW-DF2 search for a saddle and its ends in our DFT code, with the learned potential PET-MAD choosing the steps, 3 runs (138 atoms): 1,742 to 16,785 s each on 16 vCPUs (AMD EPYC, Intel Xeon).", "rev-vdW-DF2 relaxation of a slab in our DFT code (112 atoms): 58 s on 16 vCPUs (AMD EPYC).", "rev-vdW-DF2 single point on a slab in our DFT code, with a search for lower electronic states, 3 runs (112 to 138 atoms): 32 to 1,250 s each on 16 vCPUs (AMD EPYC, Intel Xeon).", "r²SCAN+rVV10 single point on a slab in our DFT code, with a search for lower electronic states, 2 runs (112 to 138 atoms): 96 to 255 s each on 16 vCPUs (AMD EPYC).", "optB88-vdW single point on a slab in our DFT code, with a search for lower electronic states, 2 runs (112 to 138 atoms): 53 to 109 s each on 16 vCPUs (AMD EPYC).", "RPBE single point on a slab in our DFT code, with a search for lower electronic states, 2 runs (112 to 138 atoms): 35 to 59 s each on 16 vCPUs (AMD EPYC).", "searches for saddles and their ends with a learned potential, and not DFT (138 atoms): 31 s on one shared H100.", "rev-vdW-DF2 force constants of an adsorbate by finite differences in our DFT code, 5 runs (138 atoms): 1,012 to 3,012 s each on 16 vCPUs (AMD EPYC, Intel Xeon)."]}